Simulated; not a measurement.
{"formula": "Ti3NbFe", "space_group": "C2/m", "property": "electric field gradients and quadrupole couplings", "method": {"name": "r²SCAN", "program": "dft", "known_error": "In our tests on 74 crystals, none a known magnet or with a U, 83 quadrupole couplings lay typically 10% from the measured ones, but small ones can be far off, and in four salts with nearly degenerate d orbitals Fe's Mössbauer splittings were mostly 1.6 to 3 times too large."}, "notes": ["The gradients are for atoms at rest. Vzz is the tensor's principal value of largest size. A coupling is the size of eQVzz/h, for the isotope's tabulated quadrupole moment Q (Stone, IAEA, INDC(NDS)-0833, 2021). A site's number counts its element's sites in the structure's order.", "The gradients are those of the magnetic state, whose order, uneven filling of the orbitals or slight distortion can give a site a gradient or an asymmetry that the structure's symmetry forbids. Where it makes a site's atoms differ, the largest is given. An NQR line leaves out the hyperfine field of that order, which would split it.", "The remaining notes are on the crystal's structure and ground state.", "r²SCAN puts the magnetic metals Cr, Fe and Co too low in energy beside many of their compounds, so one that has been made can seem unstable, most of all where that element is among its competing phases.", "r²SCAN can give a metal moments that are too large, or that the real one lacks, and can choose the wrong order."], "values": {"sites": {"Ti1": {"Vzz_1e21_V_per_m2": 1.94, "asymmetry": 0.4, "isotope": "49Ti", "quadrupole_coupling_size_MHz": 11.6, "highest_NQR_line_MHz": 2.45}, "Ti2": {"Vzz_1e21_V_per_m2": -3.78, "asymmetry": 0.63, "isotope": "49Ti", "quadrupole_coupling_size_MHz": 22.6, "highest_NQR_line_MHz": 4.64}, "Nb": {"Vzz_1e21_V_per_m2": 4.39, "asymmetry": 0.51, "Vzz_axis": "at 35° to its shortest bond (to Ti)", "isotope": "93Nb", "quadrupole_coupling_size_MHz": 33.9, "highest_NQR_line_MHz": 5.54}, "Fe1": {"Vzz_1e21_V_per_m2": -2.52, "asymmetry": 0.03}, "Fe2": {"Vzz_1e21_V_per_m2": 1.44, "asymmetry": 0.73}}}, "structure": {"cell": {"a": 12.592, "b": 5.382, "c": 4.98, "beta": 108.1}, "sites": [["Ti", "4i", 0.202, 0, 0.4248], ["Ti", "8j", 0.1392, 0.2536, 0.863], ["Nb", "4i", 0.4311, 0, 0.6901], ["Fe", "2a", 0, 0, 0], ["Fe", "2c", 0, 0, 0.5]], "relaxed_in": "r²SCAN", "starting_structure": "a calculated one from the Alexandria database"}, "ground_state": {"method": "r²SCAN", "program": "dft", "energy_above_hull_meV_per_atom": 92, "magnetic_order": "antiferromagnetic"}, "notes_on_the_results": {"notes": ["By Löwdin's projections, Nb's d orbitals hold 4.49 electrons, and dxy + dx²−y² − (dxz + dyz)/2 − dz² is −0.10, with z along the axis of Vzz. These counts move charge from anions to cations, so they compare only between sites with like neighbours, and to about 0.03 electron. A positive imbalance makes Vzz more positive, but uneven p orbitals, which aren't counted, often outweigh it.", "At Ti1, Ti2, Fe1 and Fe2, a coarser mesh of k-points may change the gradient by up to a quarter, or by 0.04 × 10²¹ V/m² where it is small."]}, "run_times": {"this_property": ["r²SCAN single point with electric field gradients, 2 runs (20 atoms, spin-polarised): 1.7 min (288 k-points) and 3.6 min (576 k-points) on 16 vCPUs (Intel Xeon).", "r²SCAN single point (20 atoms, 288 k-points, spin-polarised): 2.6 min on 16 vCPUs (Intel Xeon).", "Together these used 2.1 vCPU-hours."]}}